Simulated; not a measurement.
{"formula": "KCu4As2", "space_group": "R-3m", "property": "relaxed structure and formation energy", "method": {"name": "r²SCAN", "program": "dft", "known_error": "On compounds other than oxides and halides in our tests, it missed measured formation enthalpies by 0.06 eV per atom and volumes by 1.6% on average. Its competing phases and elements may have used any of our builds. Put on one zero, their energies agreed within 0.13 meV per atom in nine of ten, but about one magnetic run in fifty ended in another state."}, "notes": ["A learned potential took the relaxation's first steps, and DFT finished it. No distortion of lower symmetry was looked for, except any that an order of spins or orbitals brings, so the crystal may be unstable against one.", "The hull is built from a list of measured and predicted phases of these elements, in the same method. Most of those were relaxed by a learned potential and then loosely by DFT, which in a few left the potential's cell as it was.", "In our tests the cohesive energies of 22 transition metals missed by 0.4 eV per atom on average, and a compound carries its elements' errors in proportion.", "The states at the Fermi level are averaged over about 0.1 eV.", "A label such as Cu1 counts that element's sites, in the structure's order.", "The formation energy is relative to bcc K, fcc Cu and black As (not its usual form).", "Our list of phases has no other structure of this formula, so none was compared."], "values": {"formation_energy_eV_per_atom": -0.225, "energy_above_hull_meV_per_atom": 0, "cohesive_energy_eV_per_atom": 3.39, "band_gap_eV": 0.0, "states_at_fermi_level_per_eV_per_atom": 0.28, "unenhanced_sommerfeld_coefficient_mJ_per_K2_per_mol_of_atoms": 0.66, "density_g_per_cm3": 5.9, "volume_Å3_per_atom": 17.83, "magnetic_order": "none", "dimensions_of_bonding": 3, "is_polar": false, "nearest_neighbours_Å": {"Cu–As": 2.42, "K–As": 3.36}, "neighbours": {"K": "6 As at 3.36 Å", "Cu1": "4 As (1 at 2.47 and 3 at 2.73 Å) and 6 Cu (3 at 2.50 and 3 at 2.60 Å) [CuAs₄ tetrahedron, uneven bonds, angles 97 to 120°]", "Cu2": "3 As at 2.42 Å and 4 Cu (3 at 2.50 and 1 at 2.76 Å)", "As": "7 Cu (3 at 2.42, 1 at 2.47 and 3 at 2.73 Å) and 3 K at 3.36 Å"}, "shortest_distances_of_other_pairs_Å": {"K–Cu": 3.76}, "lowest_mixture_of_other_formulas": [{"formula": "Cu", "share_of_atoms": 0.571}, {"formula": "K3As7", "space_group": "Pbca", "share_of_atoms": 0.286, "formation_energy_eV_per_atom": -0.462, "structure_is_from": "the Materials Project"}, {"formula": "K2As3", "space_group": "Fmmm", "share_of_atoms": 0.143, "formation_energy_eV_per_atom": -0.542, "structure_is_by_analogy": true}], "energy_above_that_mixture_meV_per_atom": -15}, "structure": {"cell": {"a": 4.086, "c": 25.89}, "sites": [["K", "3a", 0, 0, 0], ["Cu", "6c", 0, 0, 0.1455], ["Cu", "6c", 0, 0, 0.4467], ["As", "6c", 0, 0, 0.2409]], "relaxed_in": "r²SCAN", "before_relaxation": {"source": "a calculated one from the Materials Project", "space_group": "R-3m", "cell": {"a": 4.087, "c": 25.867}, "sites": [["K", "3a", 0, 0, 0], ["Cu", "6c", 0, 0, 0.1453], ["Cu", "6c", 0, 0, 0.4466], ["As", "6c", 0, 0, 0.2408]]}}, "notes_on_the_results": {"notes": ["Through its 4 As, Cu1 shares edges with 6 Cu, and corners with 12 Cu (Cu–As–Cu 77 to 137°). Through its 3 As, Cu2 shares edges with 3 Cu, and corners with 12 Cu (Cu–As–Cu 77 to 137°). That count leaves out K.", "The relaxed crystal is itself among the listed phases, one from the Materials Project, and the Materials Project or the COD lists a sample in its space group.", "No lower state came from starting with parallel spins."]}, "run_times": {"relaxation_and_ground_state": ["r²SCAN single point, 5 runs (7 atoms): from 6 s (338 k-points, light settings) to 11 s (338 k-points, spin-polarised, light settings) on 4 vCPUs (AMD EPYC), summing to 45 s.", "r²SCAN relaxation (7 atoms, 392 k-points, 4 steps): 15 s on 4 vCPUs (AMD EPYC).", "r²SCAN single point with band energies (7 atoms, 432 k-points, bands at 213 k-points): 8 s on 16 vCPUs (AMD EPYC).", "Together these used 6.1 vCPU-minutes."]}}